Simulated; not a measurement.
{"formula": "HfZrCoAs", "space_group": "P2_1/m", "property": "magnetic moments under pressure", "method": {"name": "r²SCAN, from cells of slightly less and more volume with the shape and atoms relaxed, at 0 K", "program": "dft", "known_error": "In our tests of r²SCAN on three strongly magnetic metals, the net moment's fall with pressure was within 12% of the measured one in two of them, but three times too small in YFe₂, and in 29 crystals whose d ln m/d ln V was 1 or more, another meta-GGA found no magnetic order in half, and typically differed by a factor of two in the rest."}, "notes": ["The values leave out spin–orbit coupling.", "The remaining notes are on the crystal's structure and ground state.", "r²SCAN puts the magnetic metals Cr, Fe and Co too low in energy beside many of their compounds, so one that has been made can seem unstable, most of all where that element is among its competing phases.", "r²SCAN can give a metal moments that are too large, or that the real one lacks, and can choose the wrong order."], "values": {"log_moment_slope_with_log_volume": 5.03, "hydrostatic_bulk_modulus_GPa": 142}, "structure": {"cell": {"a": 5.302, "b": 3.679, "c": 7.569, "beta": 109.47}, "sites": [["Hf", "2e", 0.2375, 0.25, 0.4416], ["Zr", "2e", 0.6949, 0.25, 0.9138], ["Co", "2e", 0.6277, 0.25, 0.2931], ["As", "2e", 0.1297, 0.25, 0.7884]], "relaxed_in": "r²SCAN", "starting_structure": "a calculated one, made by putting other elements into a structure from the Materials Project or the Crystallography Open Database and relaxing it with the learned potential PET-OMat"}, "ground_state": {"method": "r²SCAN", "program": "dft", "energy_above_hull_meV_per_atom": 71, "magnetic_order": "antiferromagnetic"}, "notes_on_the_results": {"notes": ["With 2% less and more volume (steps of 0.02 in ln V), and the shape and atoms relaxed, in the same magnetic order, the pressure changes by +2.97 and −2.72 GPa, which is a bulk modulus of 142 GPa. Each 1% of volume changes a by 0.28%, b by 0.30% and c by 0.36%, and the angles too.", "The integral of the spin density's size, which is 0.33 μB per atom, changes by −10.72% when squeezed and by +9.40% when stretched, so d ln m/d ln V is 5.03."]}, "run_times": {"this_property": ["r²SCAN relaxation in a fixed cell, 9 runs (16 atoms, 336 k-points, spin-polarised): from 60 s (2 steps) to 6.0 min (3 steps) on 16 vCPUs, summing to 35 min."]}}